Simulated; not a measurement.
{"formula": "HgCd3S4", "space_group": "Pmn2_1", "property": "spontaneous polarisation and its reversal", "method": {"name": "r²SCAN+rVV10, by the Berry phase along a path from a relaxed non-polar structure, at 0 K", "program": "The DFT code, with our own scripts for that structure, the path, the branch and the barrier", "known_error": "In our tests on 22 ferroelectric phases, the polarisation at 0 K was typically 28% from the one measured at finite temperature and usually too high, by half or more in all five with barriers under 5 meV per atom. At worst it was 6.6 times the measured one in SrBi₂Ta₂O₉ and 3.5 times in Sn₂P₂S₆, or 1.9 and 2.3 times other published values, which we took up only after seeing those misses. No measurement tests the barrier or the field."}, "notes": ["The polarisation is the change from the reference, a non-polar structure halfway to the reversed crystal, on the one branch that the Berry phase follows over 7 points of a path from there to the crystal, which are interpolated and not relaxed. It is the charge that this route carries, and one that moves other atoms, or turns whole molecules, can give another size or the opposite sign.", "The reference was relaxed with its symmetry held, and is given with its own axes, origin and order of sites.", "The shifts of the crystal's sites run from the reference to the crystal, and are measured from the mean of the S atoms.", "The reference is the top of the path. Another route could be easier.", "The ideal field comes from the path's steepest slope of the energy against the polarisation, with the whole crystal turning over at once. Real crystals switch at far lower fields, by moving the walls between domains, if they don't break down first.", "Of six far references that were found, DFT was given only the two that a learned potential, PET-OMat, chose after relaxing each itself. No value here is the potential's.", "Spin–orbit coupling, which the path leaves out, may narrow the gap along it, and if it closes the gap the polarisation doesn't hold.", "The tests that give the known error had no compound of Hg.", "Beside a near reference, a far one is taken for the top of the polar well only where a firm path with a low barrier leads to it.", "The remaining notes are on the crystal's structure and ground state.", "Without spin–orbit coupling, a narrow gap in r²SCAN+rVV10 of a compound of Sb, Te, Hg or Tl can be too wide as well as too narrow."], "caution": "Some of these results are doubtful; see the notes after them.", "structure": {"cell": {"a": 8.297, "b": 7.186, "c": 6.758}, "sites": [["Hg", "2a", 0, 0.1666, 0], ["Cd", "2a", 0, 0.8337, 0.4994], ["Cd", "4b", 0.2501, 0.3333, 0.4993], ["S", "2a", 0, 0.1667, 0.3787], ["S", "2a", 0, 0.8311, 0.8747], ["S", "4b", 0.2483, 0.6657, 0.3747]], "relaxed_in": "r²SCAN+rVV10", "starting_structure": "a calculated one from the Alexandria database"}, "values": {"spontaneous_polarisation_μC_per_cm2": 52.9, "switching_barrier_upper_bound_meV_per_atom": 78.5, "polar_well_depth_upper_bound_meV_per_atom": 78.5, "ideal_switching_field_upper_bound_MV_per_cm": 19.8, "its_components_along_the_axes_μC_per_cm2": {"c": 52.9}, "quanta_between_branches_μC_per_cm2": {"c": 26.9}, "shifts_along_the_polarisation_Å": {"Hg": 0.84, "Cd1": 0.84, "Cd2": 0.84, "S1": 0.02, "S2": -0.01, "S3": -0.01}, "reference_band_gap_eV": 0.79, "reference_energy_above_the_crystal_meV_per_atom": 78.5, "reference_structure": {"space_group": "Pmmn", "origin_choice": 2, "cell": {"a": 5.804, "b": 8.76, "c": 7.587}, "sites": [["Hg", "2a", 0.25, 0.25, 0.1685], ["Cd", "2b", 0.25, 0.75, 0.1636], ["Cd", "4e", 0.25, 0.5001, 0.6675], ["S", "2a", 0.25, 0.25, 0.8334], ["S", "2b", 0.25, 0.75, 0.832], ["S", "4e", 0.25, 0.5016, 0.334]]}}, "ground_state": {"method": "r²SCAN+rVV10", "program": "dft", "energy_above_hull_meV_per_atom": 13, "magnetic_order": "none"}, "notes_on_the_results": {"notes": ["The path has a gap at every point that was calculated.", "The search went on to far references, which take a large shear, or a shift of over 1.2 Å for some atom or 0.56 Å as a root mean square. Their paths' values are printed only for comparison, since a real crystal may well not switch by so long a route.", "A far one, in space group C222_1, lies 1.1 meV per atom above the crystal. Its unrelaxed path's barrier is 652 meV per atom, and it carries 54.6 μC/cm².", "A far one, in space group Cmcm, lies 57.8 meV per atom above the crystal. It gives no firm polarisation, since it has no gap, or one under 0.15 eV, in r²SCAN+rVV10 (whose gaps are usually too narrow). Followed across the little gap that is left, its path gives a polarisation of 52.9 μC/cm² along +c and a barrier of at most 158 meV per atom, which are too unsure to be given as values."]}, "run_times": {"this_property": ["r²SCAN+rVV10 relaxation, 6 runs (16 atoms): from 11 s (48 k-points, 4 steps) to 39 s (36 k-points, 15 steps) on 16 vCPUs (AMD EPYC), summing to 1.9 min.", "r²SCAN+rVV10 single point, 3 runs (16 atoms): from 10 s to 16 s (both of those: 120 k-points) on 16 vCPUs (AMD EPYC), summing to 40 s.", "r²SCAN+rVV10 single point with band energies, 5 runs (16 atoms): from 11 s (64 k-points, bands at 15 k-points) to 17 s (64 k-points, bands at 94 k-points) on 16 vCPUs (AMD EPYC), summing to 70 s.", "r²SCAN+rVV10 single point with band energies (16 atoms, 24 k-points, bands at 6 k-points): 21 s on 4 vCPUs (AMD EPYC).", "r²SCAN+rVV10 single point with Berry-phase polarisation, 7 runs (16 atoms): from 78 s to 2.1 min (both of those: 100 k-points) on 4 vCPUs (AMD EPYC), summing to 12 min.", "r²SCAN+rVV10 single point with Berry-phase polarisation, 22 runs (16 atoms): from 47 s to 77 s (both of those: 100 k-points) on 16 vCPUs (AMD EPYC), summing to 22 min.", "The learned potential PET-OMat, screening of polarisation-switching paths (16 atoms, 6 paths): 32 s on 4 vCPUs (AMD EPYC).", "Together these used 7.8 vCPU-hours."]}}